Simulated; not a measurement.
{"formula": "La2Ti2O7", "space_group": "P2_1", "property": "the gap, split-off energies, and Rashba and valley splittings of an insulator", "method": {"name": "a study of the band edges with spin–orbit coupling, starting from the crystal as relaxed in r²SCAN", "program": "dft", "settings": {"functional": "r2SCAN"}, "run_in": "r²SCAN with spin–orbit coupling", "as_run": ["The DFT code calculated the crystal again in r²SCAN with spin–orbit coupling, self-consistently and with no atom moved."], "in_general": "The DFT code finds the band edges self-consistently with spin–orbit coupling, on the ground state's structure. A Rashba or other linear coefficient is half the slope at which the spins' branches part, from where time reversal joins them. In r²SCAN, split-off energies lie typically 5% under the measurements in Carrier and Wei (arXiv:cond-mat/0403409). One giant Rashba splitting matches Sakano's photoemission (arXiv:1205.3005). The gaps are too narrow. The DFT code gives the levels and spins. Our own scripts take their differences and slopes, and take the crystal field out of a split-off energy by Hopfield's model."}, "notes": ["The DFT code calculated the crystal again in r²SCAN with spin–orbit coupling, self-consistently and with no atom moved."], "structure": {"cell": {"a": 7.784, "b": 5.564, "c": 13.078, "beta": 98.57}, "sites": [["La", "2a", 0.1474, 0, 0.0819], ["La", "2a", 0.2267, 0.5906, 0.4026], ["La", "2a", 0.2792, 0.0963, 0.6148], ["La", "2a", 0.3505, 0.5429, 0.8894], ["Ti", "2a", 0.0318, 0.5845, 0.6193], ["Ti", "2a", 0.0775, 0.0533, 0.8225], ["Ti", "2a", 0.4168, 0.5491, 0.1741], ["Ti", "2a", 0.4726, 0.0858, 0.379], ["O", "2a", 0.0334, 0.3308, 0.5178], ["O", "2a", 0.0297, 0.8959, 0.686], ["O", "2a", 0.0864, 0.7929, 0.9076], ["O", "2a", 0.1033, 0.3861, 0.7266], ["O", "2a", 0.1216, 0.2734, 0.9303], ["O", "2a", 0.1741, 0.6319, 0.1952], ["O", "2a", 0.2233, 0.0508, 0.3924], ["O", "2a", 0.2733, 0.6612, 0.5932], ["O", "2a", 0.3274, 0.0217, 0.8084], ["O", "2a", 0.3834, 0.2782, 0.1028], ["O", "2a", 0.4033, 0.7633, 0.0611], ["O", "2a", 0.4381, 0.4001, 0.3154], ["O", "2a", 0.476, 0.3302, 0.5197], ["O", "2a", 0.4897, 0.8919, 0.2704]], "relaxed_in": "r²SCAN", "starting_structure": "a measured one from the Crystallography Open Database"}, "values": {"band_gap_with_spin–orbit_coupling_in_r²SCAN_in_eV": 3.31, "split-off_energy_of_the_valence_edge_in_r²SCAN_in_eV": null, "spin_splitting_at_the_valence_edge_in_r²SCAN_in_meV": 2, "linear_coefficient_of_the_valence_edge's_spin_splitting_in_r²SCAN_in_eV_Å": null, "share_of_Rashba's_pattern_in_the_valence_edge's_spins_in_r²SCAN_in_%": null, "share_of_the_valence_edge's_spins_on_one_axis_in_r²SCAN_in_%": null, "overall_share_of_the_valence_edge's_spins_on_one_axis_in_r²SCAN_in_%": null, "split-off_energy_of_the_conduction_edge_in_r²SCAN_in_eV": null, "spin_splitting_at_the_conduction_edge_in_r²SCAN_in_meV": 0, "linear_coefficient_of_the_conduction_edge's_spin_splitting_in_r²SCAN_in_eV_Å": 0.01, "share_of_Rashba's_pattern_in_the_conduction_edge's_spins_in_r²SCAN_in_%": 0, "share_of_the_conduction_edge's_spins_on_one_axis_in_r²SCAN_in_%": null, "overall_share_of_the_conduction_edge's_spins_on_one_axis_in_r²SCAN_in_%": null, "valley_splitting_of_the_valence_edge_in_r²SCAN_in_meV": 0}, "notes_on_the_results": {"notes": ["Band gap with the coupling: 3.31 eV, indirect, from a point near k = (0, 0.17, 0) to Γ, against 3.31 eV without it. At the conduction edge's k-point the direct gap is only 16 meV wider. Here k is in the reciprocal axes of the conventional cell.", "Without the coupling, neither edge is a threefold level that lies clear of the other bands, so no split-off energy is given.", "Spins at the valence edge: the band's two branches lie 2.1 meV apart. The edge lies 0.188 Å⁻¹ from Γ, where time reversal makes them meet, and 16 meV higher than the band there. That is more than the splitting, so the edge has been moved by something else, and no linear coefficient describes it. Close to Γ the band's branches part by 2αk, with α of 0.10 eV Å along [1 0 2] and next to nothing across it, which doesn't count as the edge's.", "Spins at the conduction edge: the band's two branches lie within 1 meV of each other. Near Γ they have no splitting that is linear in k, or one with a coefficient under 0.05 eV Å. The fit gives about 0.006, which is too small for this tool to resolve."]}, "run_times": {"this_calculation": ["r²SCAN+SOC single point with band energies (44 atoms, 18 k-points, with a search for the band edges over many further k-points): 6.6 min on 16 vCPUs (Intel Xeon)."]}}